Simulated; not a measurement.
{"film": "amorphous SiO₂ of ordinary density, built by bond switching", "guest": "Ni", "charge": "0", "method": "Plane-wave PAW DFT in our DFT code, at Γ, in fixed periodic cells with one added atom of the guest. Many starts were proposed by a learned potential, and r²SCAN found every structure here, with a cutoff of 330 eV, coarse grids and a held total spin. Energies are single points at those structures, with a free spin and the program's search for lower electronic states, in r²SCAN, r²SCAN+rVV10 and PBEsol at 570 eV, and in HSE06 and DD-PBE0 at 510 eV. (The cutoffs are smooth, and the program's warnings quote their upper ends, 10% higher.) Another method may prefer another site, spin or path than r²SCAN's. DD-PBE0 is PBE0 with 1/ε∞ of exact exchange, here 0.47. A full shell with a wide gap was tested for a magnetic state only in r²SCAN. There is no spin–orbit coupling, and no thermal or zero-point term. A cell's highest filled and lowest empty Kohn–Sham levels are given where they lie at the guest, shifted for its images, which can put them outside the gap.", "cells": "The film is modelled by 5 periodic cells, with no surface, which were chosen from 12 for a low energy and a wide gap. Each was built from chosen groups, with no dangling bond, by Wooten, Winer and Weaire's bond switching on our own rough springs, at a chosen 2.2 g/cm³, so its chemistry is assumed, and a deposited film has more defects. The learned potential PET-MAD-S 1.6 then relaxed each, with or without a brief anneal, and kept whichever of 50 or more local disturbances lowered it, and r²SCAN+rVV10 relaxed it to zero stress. This record uses 2 of them.", "check_against_measurements": "This film and charge haven't been checked. In the method's main check, which it missed, singly charged ions' barriers in SiO₂ and As₂Se₃ were about a quarter too low. Six looser comparisons were from 56% too low to 31% too high, and four disputed or doubtful measurements were missed by factors of 2 to 9.", "known_errors": "Cells' barriers scatter by a median 21% of their mean. A missed chain leaves a barrier too high, and a missed site too low. Searched twice as hard from another seed, 11 barriers under 2.8 eV moved by a mean of 7% (37% at worst). Higher ones are usually too high: 11 moved by a mean of 12% (39% at worst), mostly downwards. The RPA, at r²SCAN's structures, differed from 113 full shells' barriers by a mean of 4%, and VASP's r²SCAN from 14 barriers by 1%. In cells four times as large, 9 barriers at charge +1 moved by a mean of 1.4%, and 3 other saddles weren't found again. Real films have rarer and deeper traps, and other defects, than a few small cells do.", "film_alone": {"atoms_in_a_cell": {"Si": 36, "O": 72}, "density_g_per_cm3": 2.27, "r²SCAN_permittivity_at_Γ_as_a_median_of_three_cells": {"static": 3.81, "optical": 2.13}, "gap_at_Γ_eV": {"r²SCAN": 6.45, "r²SCAN+rVV10": 6.32, "PBEsol": 5.72, "HSE06": 7.55, "DD-PBE0": 10.63}}, "definitions": "A cell's barrier is the highest top on the lowest chain of hops found that takes the guest from its lowest site to a site at least 10 Å away, and counts from the lowest site. The search, in r²SCAN, pulled the guest from the low sites in many directions, ran elastic bands between some of them, converged the saddles that mattered, and relaxed to both sides of each. The other methods were run only at the first site and r²SCAN's one or two highest tops, so they can miss their own highest. It's that atom's own barrier, with no field and no other defect. The charge is the whole cell's, and the barrier has no correction for its images. The film's strain energy is that of its atoms as they stand, with the guest taken away, over the untouched film. Its lasting change compares the last site with the first, each emptied and relaxed. Two of the film's atoms count as bonded up to 0.33 Å over their covalent radii's sum, unless both are Si, Ge, B or P and they share two or more N, O or C neighbours. A bond is listed as broken or made only if their distance also changes by over 0.5 Å, and a metal's contacts with metals, Si or Ge aren't listed.", "this_charge's_mean_energy_over_the_stablest_at_mid-gap_eV": {"r²SCAN": 0.46, "HSE06": 1.23}, "methods_spread_percent_of_r²SCAN's": 18, "methods_agree_on_the_cells'_order": true, "rates": {"about": "log₁₀ of the rate a second of such a move, from each method's mean barrier, with an assumed prefactor of 10¹³ a second, no field, and the film and the charge unchanged. An error of 0.2 eV is 1.5 powers of ten at 400 °C.", "100 °C": {"r²SCAN": -6.9, "r²SCAN+rVV10": -6.7, "PBEsol": -4.3, "HSE06": -6.0, "DD-PBE0": -7.9, "r²SCAN's_slowest_and_fastest_cells": [-6.9, -6.7]}, "400 °C": {"r²SCAN": 2.0, "r²SCAN+rVV10": 2.1, "PBEsol": 3.4, "HSE06": 2.4, "DD-PBE0": 1.4, "r²SCAN's_slowest_and_fastest_cells": [2.0, 2.1]}}, "by_cell": {"cell 1": {"search": "293 pulls and 14 bands met 157 sites and 52 converged saddles, in 10,296 force calls, of which the last 3,866 gained little or nothing.", "r²SCAN": {"lowest_site": {"film's_bonds_changed": "none", "neighbours_Å": "O 1.79, O 1.83, Si 2.14", "guest's_Bader_charge_e": 0.1, "cell's_moment_μB": 0, "highest_filled_level": {"over_the_film's_valence_edge_eV": 3.34, "share_on_the_guest": 0.92}, "lowest_empty_level": {"over_the_film's_valence_edge_eV": 6.18, "share_on_the_guest": 0.41}, "film's_strain_energy_eV": 2.22, "atoms_within_3.6_Å_of_the_guest_xyz": "O -0.40 1.55 0.79; O 0.53 -1.67 -0.55; Si -0.81 0.15 1.97; Si 1.71 -2.30 0.45; Si -0.60 -2.51 -1.43; Si -1.25 2.75 0.12; O 2.64 -1.13 0.97; O -0.93 -1.43 2.52; O 0.30 0.70 3.02; O -0.84 -1.60 -2.74; O -2.40 2.10 -0.83; O -2.28 0.77 2.39; O -3.32 -0.44 -0.70; O -1.99 -2.72 -0.66"}, "highest_top": {"distance_from_the_lowest_site_Å": 7.3, "film's_bonds_changed_since_then": "none", "neighbours_Å": "O 1.94, O 2.04, Si 2.35, O 2.37", "guest's_Bader_charge_e": 0.2, "cell's_moment_μB": 0, "highest_filled_level": {"over_the_film's_valence_edge_eV": 3.71, "share_on_the_guest": 0.88}, "lowest_empty_level": {"over_the_film's_valence_edge_eV": 5.76, "share_on_the_guest": 0.39}, "film's_strain_energy_eV": 1.86}, "hops": [{"top_eV": 1.2, "neighbours_at_the_top_Å": "O 1.79, O 1.90", "next_site_eV": 0.32, "neighbours_there_Å": "O 1.85, O 1.94, Si 2.14", "guest_moves_Å": 1.7, "film's_largest_move_Å": 1.0}, {"top_eV": 1.35, "neighbours_at_the_top_Å": "O 1.89", "next_site_eV": 0.66, "neighbours_there_Å": "O 1.85, O 2.00, Si 2.33", "guest_moves_Å": 2.5, "film's_largest_move_Å": 0.9, "lesser_sites_passed": 1}, {"top_eV": 1.45, "neighbours_at_the_top_Å": "O 1.81, Si 2.24", "next_site_eV": 0.35, "neighbours_there_Å": "O 1.75, O 1.96, Si 2.15", "guest_moves_Å": 2.2, "film's_largest_move_Å": 1.0, "lesser_sites_passed": 3}, {"top_eV": 1.46, "neighbours_at_the_top_Å": "O 1.94, O 2.04, Si 2.35, O 2.37", "next_site_eV": 0.44, "neighbours_there_Å": "O 1.81, O 1.96, Si 2.25", "guest_moves_Å": 4.1, "film's_largest_move_Å": 1.0, "lesser_sites_passed": 4}, {"top_eV": 1.41, "neighbours_at_the_top_Å": "Si 2.06, O 2.06, O 2.12, O 2.16", "next_site_eV": 0.55, "neighbours_there_Å": "O 1.82, O 1.90, Si 2.18", "guest_moves_Å": 3.1, "film's_largest_move_Å": 1.1, "lesser_sites_passed": 3}, {"top_eV": 1.41, "neighbours_at_the_top_Å": "O 1.83, Si 2.13, O 2.24", "next_site_eV": 0.7, "neighbours_there_Å": "O 1.85, O 2.01", "guest_moves_Å": 5.0, "film's_largest_move_Å": 0.5, "lesser_sites_passed": 4}], "film's_bonds_changed_at_the_end": "none", "lasting_change_in_the_film_eV": 0.0}}}, "doubts": ["Some of these results are doubtful; see the notes after them."], "notes_on_the_results": {"doubts": ["At the highest top in cell 1, the state in HSE06 and DD-PBE0 has opposite spins on different atoms, but the structure was found without spin.", "At the lowest site in cell 2, the state in PBEsol has a moment of about 0 μB, but the structure was found with 2.", "At the highest top in cell 2, the state in PBEsol has a moment of about 0 μB, but the structure was found with 2.", "At the highest top in cell 2, the program questions the state or energy in r²SCAN, r²SCAN+rVV10, PBEsol, HSE06 and DD-PBE0 (changed_orbitals)."]}, "run_times": ["further relaxations at one charge, in r²SCAN at the searches' cutoff, in our DFT code, 2 runs (109 atoms): 136 to 341 s each on one H100.", "a stretch of the search for hops, in r²SCAN at the searches' cutoff, in our DFT code, 2 runs (109 atoms): 1,250 to 2,736 s each on one H100.", "bands that could complete a lower chain, in r²SCAN at the searches' cutoff, in our DFT code (109 atoms): 29 s on one H100.", "single points in r²SCAN, with the search for lower states, in our DFT code, 5 runs (108 to 109 atoms): 172 to 1,136 s each on 8 vCPUs (AMD EPYC 9755, Intel Xeon 6975P-C).", "single points in r²SCAN, then r²SCAN+rVV10, then PBEsol, with the search for lower states, in our DFT code, 6 runs (109 atoms): 217 to 477 s each on 8 vCPUs (AMD EPYC 9755).", "single points in HSE06, then DD-PBE0, with the search for lower states, in our DFT code, 6 runs (109 atoms): 37 to 57 s each on one H100.", "relaxations of the film with the guest taken out, in r²SCAN at the searches' cutoff, in our DFT code, 2 runs (108 atoms): 122 to 143 s each on 4 vCPUs (AMD EPYC, AMD EPYC 9755)."]}